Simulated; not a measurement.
{"formula": "Y8GaSn2", "space_group": "C2/m", "property": "electric field gradients and quadrupole couplings", "method": {"name": "r²SCAN", "program": "dft", "known_error": "In our tests on 74 crystals, none a known magnet or with a U, 83 quadrupole couplings lay typically 10% from the measured ones, but small ones can be far off, and in four salts with nearly degenerate d orbitals Fe's Mössbauer splittings were mostly 1.6 to 3 times too large."}, "notes": ["The gradients are for atoms at rest. Vzz is the tensor's principal value of largest size. A coupling is the size of eQVzz/h, for the isotope's tabulated quadrupole moment Q (Stone, IAEA, INDC(NDS)-0833, 2021). A site's number counts its element's sites in the structure's order.", "Spin–orbit coupling is left out, which can move the gradients at and beside Sn. In our tests it moved some heavy elements' by next to nothing, and Bi's in Bi₂Se₃ by over half.", "The gradients are those of the magnetic state, whose order, uneven filling of the orbitals or slight distortion can give a site a gradient or an asymmetry that the structure's symmetry forbids. Where it makes a site's atoms differ, the largest is given. An NQR line leaves out the hyperfine field of that order, which would split it."], "caution": "Some of these results are doubtful; see the notes after them.", "values": {"sites": {"Y1": {"Vzz_1e21_V_per_m2": 4.62, "asymmetry": 0.8}, "Y2": {"Vzz_1e21_V_per_m2": -4.37, "asymmetry": 0.65}, "Y3": {"Vzz_1e21_V_per_m2": -4.78, "asymmetry": 0.57}, "Y4": {"Vzz_1e21_V_per_m2": 3.79, "asymmetry": 0.6}, "Ga": {"Vzz_1e21_V_per_m2": 3.22, "asymmetry": 0.35, "Vzz_axis": "at 44° to its shortest bond (to Y)", "isotope": "69Ga", "quadrupole_coupling_size_MHz": 13.3, "highest_NQR_line_MHz": 6.8}, "Sn": {"Vzz_1e21_V_per_m2": 7.8, "asymmetry": 0.4}}}, "structure": {"cell": {"a": 19.4, "b": 5.044, "c": 6.74, "beta": 104.63}, "sites": [["Y", "4i", 0.0899, 0, 0.465], ["Y", "4i", 0.1535, 0, 1.0008], ["Y", "4i", 0.2819, 0, 0.6777], ["Y", "4i", 0.4789, 0, 0.2181], ["Ga", "2a", 0, 0, 0], ["Sn", "4i", 0.3203, 0, 0.2453]], "relaxed_in": "r²SCAN", "starting_structure": "a calculated one from the Alexandria database"}, "ground_state": {"method": "r²SCAN", "program": "dft", "energy_above_hull_meV_per_atom": 121, "magnetic_order": "ferromagnetic"}, "notes_on_the_results": {"notes": ["By Löwdin's projections, Ga's p orbital along the axis of Vzz holds 0.89 electrons, and the two across it 0.94 each on average. These counts move charge from anions to cations, so they compare only between sites with like neighbours, and to about 0.03 electron. In our tests an imbalance of under 0.2 electron followed the gradient poorly.", "At Y1, Y2, Y3, Y4 and Sn, a coarser mesh of k-points may change the gradient by up to a quarter, or by 0.04 × 10²¹ V/m² where it is small.", "Where the asymmetry is near 1, Vzz's sign and axis say little.", "The remaining notes are on the crystal's structure and ground state.", "DFT often gives a metal weak moments that the real one lacks, so this one's may not be real."]}, "run_times": {"this_property": ["r²SCAN single point with electric field gradients, 2 runs (11 atoms, spin-polarised): 36 s (280 k-points) and 3.1 min (640 k-points) on 16 vCPUs.", "r²SCAN single point (11 atoms, 280 k-points, spin-polarised): 39 s on 16 vCPUs (AMD EPYC).", "Together these used 70 vCPU-minutes."]}}